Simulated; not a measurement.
{"fragment": "CH2CN", "formula": "C2H2N", "face": "TiN(100)", "about": "Part of a network of reactions for the thermal atomic layer deposition of TiN on itself. The slab was cut from the crystal at rev-vdW-DF2's lattice (a = 4.230 Å), and is 6.4 Å thick, with its lowest 50% of atoms held and N and Ti outermost. In rev-vdW-DF2 it had the lowest surface energy of 6 endings with the film's own formula, of 6 low-index faces that aren't polar, each in its smallest cell. In rev-vdW-DF2's tests of this slab with Cl, CO and an adatom, a finer k-mesh than the energies' moved an energy of adsorption by up to 0.03 eV (1.4%), a wider cell (where the site was the same) by 0.010 eV (0.5%), and more held layers by 0.12 eV (6.2%), where the percentages are of those energies' mean size. Its low work function can bring the program's warning of density in the vacuum, but 7.5 Å more vacuum moved the energies of NH₃, NH₂ and Br by under 0.001 eV (0.1% of their binding). Vibrations are taken on a rigid slab, so by the reduced mass the stretch of a bond to one of its N, other than H's, can be a quarter or more too low.", "method": "Plane-wave PAW DFT. rev-vdW-DF2 made the structures and vibrations, from starts that learned potentials proposed, and r²SCAN+rVV10, optB88-vdW and RPBE are single points on those structures. optB88-vdW is close kin to rev-vdW-DF2, so their agreement shows little, and RPBE has no dispersion, so it binds large fragments too weakly. A star marks what is adsorbed. Each fragment is alone in its cell on a clean face, where a film that grows is crowded and rough. Energies are electronic, with no zero-point energy unless they say so. The slab is Ti48N48, with its lowest 48 atoms held, in a cell of 1.07 nm² by 25 Å, with a dipole correction. Its k-mesh is 2×2 shifted for structures and 3×3 for energies, which are extrapolated from a Gaussian smearing of 0.2 eV. Each energy had a search for lower electronic states. rev-vdW-DF2's also tested for a magnet, and the other methods have spin only where it found one. Free molecules and solids were relaxed in rev-vdW-DF2 too, in cells and meshes of their own, and each method has one cutoff for them and the slab. Atoms count as bonded within 1.22 times the sum of their covalent radii plus 0.1 Å, and hollows of different stacking aren't told apart. Wavenumbers are with the slab held still, so by the reduced mass the stretch of a bond to one of its atoms is too low, by up to about half where that atom is much the lighter.", "search": "The learned potential PET-MAD relaxed 112 starts, which were made by docking it at random sites. It then tried 64 changes to the lowest. Another learned potential relaxed 144 more starts. DFT relaxed 3 of the proposed structures.", "known_errors": ["Against 9 binding energies of H, O and small molecules on Ru, Rh and Ir, derived from measurements, the mean absolute error was 0.33 eV (29% of the mean size) in rev-vdW-DF2, 0.49 (43%) in r²SCAN+rVV10, 0.33 (29%) in optB88-vdW and 0.29 (25%) in RPBE. In rev-vdW-DF2, all of them were too strong. RPBE's error is mostly that of NH₃ and two alkanes, which it binds too weakly or not at all. In rev-vdW-DF2, 7 differences between them of over 0.2 eV (0.61 on average) were 25% off, and 100% had the right sign. So rev-vdW-DF2 missed our pass mark (0.2 eV and 25%, with differences under 50% off and 85% right in sign). Trends between faces are barely tested. No measured case had a halogen, a precursor or a large ligand, or was on Mo or a compound.", "A random 75 early fragments were searched again, about three times as hard and from another seed. In rev-vdW-DF2 that found a state over 0.1 eV lower (3% of a mean formation energy) in 6 of them, by at most 0.8 eV. The larger ones among them had had about 50 to 65 starts on PET-MAD, where later ones have 112."], "first_starts_that_became_something_else_on_PET-MAD": {"cyclo[CCH2N]*": 1}, "formation_energy_eV": {"reaction": "2 CH4(g) + NH3(g) → CH2CN* + 4.5 H2(g)", "rev-vdW-DF2": 2.56, "r²SCAN+rVV10": 2.74, "optB88-vdW": 2.34, "RPBE": 3.34, "range": "1.00 eV, 36% of their mean size (0.40 eV without RPBE)", "signs": "agree"}, "in_rev-vdW-DF2": {"bonded": "C to 1 Ti; N to 1 Ti", "bonds_to_the_slab_Å": {"C1–Ti(s)": [2.38], "N5–Ti(s)": [2.23]}, "own_bonds_Å": {"C1–H2": 1.1, "C1–H3": 1.1, "C1–C4": 1.39, "C4–N5": 1.19}, "bader_charge_e": -0.66, "bader_charges_e": {"C1": -0.18, "H2": 0.03, "H3": 0.03, "C4": 0.78, "N5": -1.33}, "work_function_eV": {"clean": 3.17, "with_it": 3.63}, "d_band_centre_of_the_bonded_atoms_when_clean_eV": 0.79, "largest_move_of_a_slab_atom_Å": 0.14, "wavenumbers_cm-1": "112 138 148 266 274 390 504 559 781 1031 1034 1384 2085 2994 3057", "poses_and_their_eV_above_it_on_the_structures_mesh": [["C to 1 Ti; N to 1 Ti", 0.0], ["C to 1 Ti; N to 1 Ti", 0.46], ["N to 1 Ti", 0.66]], "structure_Å": "C1 0.00 0.00 2.36; H2 0.13 1.01 2.76; H3 -0.89 -0.50 2.77; C4 1.15 -0.77 2.38; N5 2.13 -1.43 2.20; Ti(s) -0.20 0.13 -0.01; Ti(s) 2.31 -1.55 -0.02"}, "run_times": ["a search for a fragment's poses with the learned potential PET-MAD (101 atoms): 408 s on 16 vCPUs (Intel Xeon).", "relaxations with a learned potential, and not DFT (101 atoms): 16 s on one shared H100.", "rev-vdW-DF2 relaxation of a slab, 4 runs (96 to 101 atoms): 72 to 219 s each on 16 vCPUs (AMD EPYC, Intel Xeon).", "rev-vdW-DF2 single point on a slab, with a search for lower electronic states, 3 runs (96 to 101 atoms): 53 to 446 s each on 16 vCPUs (AMD EPYC, Intel Xeon).", "r²SCAN+rVV10 single point on a slab, with a search for lower electronic states, 2 runs (96 to 101 atoms): 141 to 236 s each on 16 vCPUs (AMD EPYC).", "optB88-vdW single point on a slab, with a search for lower electronic states, 2 runs (96 to 101 atoms): 53 to 177 s each on 16 vCPUs (AMD EPYC, Intel Xeon).", "RPBE single point on a slab, with a search for lower electronic states, 2 runs (96 to 101 atoms): 118 to 125 s each on 16 vCPUs (Intel Xeon).", "rev-vdW-DF2 force constants of an adsorbate by finite differences in the DFT code (101 atoms): 1,439 s on 16 vCPUs (Intel Xeon)."]}